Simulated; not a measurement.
{"formula": "CsRb2SrCl5", "space_group": "Immm", "property": "refractive index and optical absorption", "method": {"name": "r²SCAN+rVV10 by independent particles, moved to HSE06's gap, without excitons, local fields, phonons or spin–orbit coupling", "program": "dft", "known_error": "In our tests on 54 crystals with direct gaps over 1.2 eV, it missed the refractive index measured below the gap by 3% on average, while Abbe numbers were about a quarter too high, and absorption near the edge was often only half the measured."}, "notes": ["The onsets rest on HSE06's gap, which is too narrow in such halides, and leave out excitons, which lower a real edge and so take back part of that error. In our tests on five, that gap lay from 1.5 eV under the measured edge of absorption to 0.3 above it.", "The remaining notes are on the crystal's structure and ground state.", "The gap of a halide in r²SCAN+rVV10 is typically 25 to 35% too narrow, by our tests."], "structure": {"cell": {"a": 5.452, "b": 7.701, "c": 15.797}, "sites": [["Cs", "2a", 0, 0, 0], ["Rb", "4j", 0.5, 0, 0.2935], ["Sr", "2c", 0.5, 0.5, 0], ["Cl", "2d", 0.5, 0, 0.5], ["Cl", "8l", 0, 0.2511, 0.3678]], "relaxed_in": "r²SCAN+rVV10", "starting_structure": "a calculated one from the Alexandria database"}, "values": {"refractive_index_at_long_wavelengths": 1.56, "electronic_permittivity": 2.44, "refractive_index_at_589_nm": 1.58, "refractive_index_at_589_nm_by_polarisation": {"along a": 1.58, "along b": 1.57, "along c": 1.58}, "birefringence_at_long_wavelengths": 0.012, "birefringence_at_589_nm": 0.013, "abbe_number": 48, "onset_of_direct_absorption_at_1_per_μm_eV": 6.11, "onset_above_band_gap_eV": 0.26, "onset_of_direct_absorption_at_10_per_μm_eV": 7.21, "direct_absorption_at_589_nm_per_μm": 0, "efficiency_of_an_ideal_solar_cell_0.5_μm_thick_by_direct_absorption_percent": 0.0}, "ground_state": {"method": "r²SCAN+rVV10", "program": "dft", "energy_above_hull_meV_per_atom": 58, "magnetic_order": "none"}, "notes_on_the_results": {"notes": ["Every transition is moved up by 0.78 eV, which makes the least direct gap 5.85 eV, as in HSE06. That is also its band gap.", "The transition across r²SCAN+rVV10's least direct gap, at Γ, is weak: its Kane energy 2|p|²/m is 0.98 eV, as a mean over polarisations (0.00 along a, 2.9 along b and 0.00 along c). That is summed over the 2 transitions within about 0.03 eV of the lowest. The first transition at that point whose mean Kane energy is 1 eV or more lies 0.39 eV higher.", "Some polarisation reaches 1 per μm at 5.89 eV, and at 6.37 eV all of them do, a spread of 0.48 eV. By axis, it is first reached at 6.37 eV along a, 5.89 eV along b and 6.25 eV along c.", "Up to 13 eV, the mean ε₂, smoothed by 0.1 eV, has peaks of 2.7 at 8.4 eV and 3.4 at 11.0 eV."]}, "run_times": {"this_property": ["HSE06 single point with band energies (9 atoms, 16 k-points, bands at 3 k-points): 12 s on 16 vCPUs (Intel Xeon).", "r²SCAN+rVV10 single point with independent-particle optics (9 atoms, 48 k-points, 98 bands, k·p interpolation between the k-points): 47 s on 4 vCPUs (Intel Xeon).", "r²SCAN+rVV10 single point with independent-particle optics (9 atoms, 48 k-points, 1 k-point for the optics, 36 empty bands): 20 s on 4 vCPUs (AMD EPYC).", "Together these used 7.7 vCPU-minutes."]}}